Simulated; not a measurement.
{"formula": "LaAuSi2", "space_group": "Cmcm", "property": "optical response and colour of a metal", "method": {"name": "r²SCAN", "program": "dft", "known_error": "In our tests on 21 metals, its reflectance near 633 nm missed the measured one by 4 percentage points in the median, but by 19 to 28 in copper, TiN and AuAl₂, and in an earlier test by 38 in VN."}, "notes": ["The spectrum is that of independent particles, without local fields or spin–orbit coupling. The free electrons' damping isn't calculated, but taken as 0.1 eV. The transitions between bands are smeared by 0.1 eV, and their lifetimes, which would smooth peaks and dips, are left out.", "A reflectance is a flat surface's at normal incidence, and the colour is that of its mirror reflection in daylight. They and ε are means over polarisations. The film is free-standing and has that mean ε, and the sunlight is AM1.5G. The sphere is far smaller than the wavelength, and a value for a range is a mean over photon energy.", "r²SCAN puts the filled d bands of Au too high, so any transitions from them begin too low, in a true metal by some tenths of an eV. r²SCAN misplaces the f levels of La, so the transitions from or to them are unreliable.", "The lowest plasmon is taken as the first energy at which ε₁ rises through zero with an ε₂ under 2, or under 5 if that zero is sharp. The strongest peak of energy loss can lie far higher. Over 8 eV ε₁ often grazes zero, so the plasmon can be many eV wide, and another zero could have counted. Its energy hasn't been tested against measurement."], "caution": "The crystal's structure or ground state is in some doubt; see the notes after the results.", "structure": {"cell": {"a": 4.465, "b": 17.239, "c": 4.296}, "sites": [["La", "4c", 0, 0.1015, 0.25], ["Au", "4c", 0, 0.3233, 0.25], ["Si", "4c", 0, 0.4675, 0.25], ["Si", "4c", 0, 0.7532, 0.25]], "relaxed_in": "r²SCAN", "starting_structure": "a calculated one from the Alexandria database"}, "values": {"unscreened_plasma_energy_of_free_electrons_eV": 3.59, "least_unscreened_plasma_energy_over_polarisations_eV": 2.69, "polarisation_of_plasmon_and_onset": "along c", "lowest_plasmon_eV": 13.34, "interband_onset_eV": null, "reflectance_percent": {"450 nm": 49, "550 nm": 50, "633 nm": 56, "650 nm": 56}, "permittivity_at_633_nm": {"ε1": -2.3, "ε2": 18}, "interband_ε2": {"0.5 eV": 66, "0.75 eV": 52, "1 eV": 38, "1.25 eV": 28, "1.5 eV": 22, "2 eV": 18, "3 eV": 14, "5 eV": 7.2}, "plasmonic_quality_−ε1/ε2_at_633_nm": 0.13, "colour_CIELAB": {"L*": 77, "a*": 3, "b*": 3, "C*": 4}, "sunlight_absorbed_by_an_opaque_piece_percent": 41, "daylight_through_a_10_nm_film_percent": 27, "width_of_hyperbolic_range_eV": 0.0, "absorption_of_a_small_sphere_in_water_um2_per_um3": {"400 to 700 nm": 16, "700 to 1350 nm": 5.1}, "mean_interband_ε2_from_800_to_2500_nm": 39}, "ground_state": {"method": "r²SCAN", "program": "dft", "energy_above_hull_meV_per_atom": 50, "magnetic_order": "none"}, "notes_on_the_results": {"notes": ["The free electrons' plasma energy is 3.59 eV (3.9 along a, 2.7 along b and 4.0 along c). The plasmon is given for light polarised along c, where the crystal conducts best. With the transitions between bands, the lowest plasmon lies at 13.34 eV, where that polarisation's ε₁ rises through zero and ε₂, with the free electrons' part, is 0.81.", "For light polarised along c, the ε₂ of the transitions between bands is already over 1 at 0.3 eV, the lowest energy that is looked at, so no onset is given. A clear window, in which it stays under 1 just above the plasmon, is looked for only where the plasmon lies under 5 eV.", "At 633 nm, by axis, ε is −5.1 + 14i along a, 4.9 + 20i along b and −6.7 + 21i along c. Depending on the polarisation, it reflects 56% along a, 50% along b and 61% along c, a contrast of 11 points.", "The absorption of a small sphere of it in water has no strong, clear peak between 0.5 and 5 eV, but rises to 72 μm² per μm³ by 5 eV. The sphere's plasmon needs ε₁ near −3.5 and a small ε₂.", "From 0.81 eV to 3.48 eV, ε₁ is negative for one polarisation and positive for another. But to count as hyperbolic it has to be larger in size than ε₂ in both, and no such range is 0.05 eV wide. Within that stretch it comes nearest at 1.16 eV, where ε is −19 + 29i along a, 11 + 24i along b and −19 + 39i along c.", "The remaining notes are on the crystal's structure and ground state.", "Another structure of this formula, one built by analogy with a form of LaAgSi₂, in space group Cmcm too but with its atoms arranged differently, lies 5 meV per atom below the crystal."]}, "run_times": {"this_property": ["r²SCAN single point with independent-particle optics (8 atoms, 384 k-points, 192-point k-mesh for the optics, 112 bands, k·p interpolation between the k-points): 74 s on 4 vCPUs (Intel Xeon)."]}}